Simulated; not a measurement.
{"formula": "ScHf2NbN4", "space_group": "P2/m", "property": "orbital make-up of the electronic states", "method": {"name": "r²SCAN, with Löwdin's projections of the states", "program": "our DFT code", "known_error": "In our tests on 61 crystals, our DFT code and VASP agreed within 0.05 eV on a centre and 1 point on a share nine times in ten, but another choice of orbitals often changes a share by 10 to 60% of itself, and typically moves a centre by 0.1 eV, or by 0.3 for an early metal's d and 0.7 for a metal's p."}, "notes": ["Our DFT code projects the states on free atoms' orbitals, made orthogonal by Löwdin's method, and our own script averages over energy, so counts and shares are approximate.", "A shell's centre is the mean energy of the middle 80% of its filled states, over all its element's atoms, and its marks are the means around their 10% and 90% points. Its count includes its share of the bonds, so a formally empty shell has one too.", "What a shell has below the lowest energy that is counted, as in the 2s bands of N, O and F, is left out, so its count can be short.", "Energies are from the Fermi level, and states are counted down to −12 eV. A shell may have gaps between its marks, so its centre is a mean and needn't be a level. Weight in a distant band can pull a mark far out, and the centre too.", "Densities of states are of both spins, and are converged to about 5%, except beside narrow peaks and in dips. Those at the Fermi level are averaged over about 0.1 eV, so beside a steep edge they take in its tail.", "The rest of the states lies in shells that aren't named, such as most elements' outer s, or in no orbital, as between the atoms. Most metals' empty p shells aren't projected on, so their neighbours' counts and shares take in part of that weight.", "The d shell of Sc is wide enough to take in part of the neighbours' states, so its weight in the filled states and at the Fermi level can be too high.", "These states are calculated without spin–orbit coupling, which would split Hf 5d."], "structure": {"cell": {"a": 5.47, "b": 3.173, "c": 5.522, "beta": 109.45}, "sites": [["Sc", "1a", 0, 0, 0], ["Hf", "1e", 0.5, 0.5, 0], ["Hf", "1g", 0.5, 0, 0.5], ["Nb", "1f", 0, 0.5, 0.5], ["N", "2m", 0.2557, 0, 0.7558], ["N", "2n", 0.2551, 0.5, 0.2482]], "relaxed_in": "r²SCAN", "starting_structure": "a calculated one from the Alexandria database"}, "values": {"filled_shells": {"Sc 3d": {"electrons_per_atom": 1.6, "centre_eV": -4.3, "lower_mark_eV": -6.8, "upper_mark_eV": -0.6}, "Hf 5d": {"electrons_per_atom": 2.3, "centre_eV": -5.07, "lower_mark_eV": -7.4, "upper_mark_eV": -0.9}, "Nb 4d": {"electrons_per_atom": 3.6, "centre_eV": -3.68, "lower_mark_eV": -7.0, "upper_mark_eV": -0.3}, "N 2p": {"electrons_per_atom": 4.2, "centre_eV": -5.54, "lower_mark_eV": -7.2, "upper_mark_eV": -3.7}}, "states_at_the_fermi_level_per_eV_per_atom": 0.32, "mean_states_per_eV_per_atom_in_ranges_from_the_fermi_level": {"−1.5 to 0 eV": 0.24, "−0.3 to 0 eV": 0.29, "0 to 0.3 eV": 0.35, "0 to 1.5 eV": 0.33}, "shares_at_the_fermi_level_percent": {"Nb 4d": 45, "Hf 5d": 23, "N 2p": 17, "Sc 3d": 12, "the rest": 3}, "states_at_the_fermi_level_per_eV_per_atom_of_its_element": {"Sc 3d": 0.3, "Hf 5d": 0.29, "Nb 4d": 1.13, "N 2p": 0.11}}, "ground_state": {"method": "r²SCAN", "program": "our DFT code", "energy_above_hull_meV_per_atom": 74, "magnetic_order": "none"}, "notes_on_the_results": {"notes": ["Within 1.5 eV of the Fermi level the density of states, per eV and atom and averaged over about 0.1 eV, is highest (0.41) at the upper end of that range. Within 1.5 eV of the Fermi level it is lowest (0.15) at the lower end of that range."]}, "run_times": {"this_property": ["Our DFT code, r²SCAN single point with density of states (8 atoms, 539 k-points, 3,549-point k-mesh for the density of states): 30 s on 16 vCPUs (AMD EPYC)."]}}